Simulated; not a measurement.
{"formula": "CdS", "space_group": "P6_3mc", "property": "surface energy and band edges", "of": {"face": "(1 0 -1 0)", "termination": "CdS, with CdS at 1.20 Å beneath it as cut"}, "method": {"name": "r²SCAN+rVV10 on a slab, with HSE06 for the band edges that are marked so", "program": "dft", "known_error": "In our tests on ten faces, ionisation energies were on average 0.4 eV off in HSE06 and 0.8 in r²SCAN, and up to 1.1 and 1.7 too low (MgO), and seven faces' affinities 0.3 and 0.4 eV off on average, and up to 0.9 and 1.2; the surface energy is untested."}, "notes": ["The band edges given are the crystal's own.", "The surface stress is rough: in our test on one face of a metal, it went from 0.8 to 1.9 N/m with the mesh and the thickness.", "The cut breaks 9.5 Cd–S (2.53 Å) bonds per nm², for the two new faces together.", "The slab is bare and stoichiometric. A learned potential (PET-OMat) chose its cut and starting positions, from which r²SCAN+rVV10 relaxed it, with its middle held. A reconstruction may have been missed.", "The remaining notes are on the crystal's structure and ground state.", "A crystal with this formula and space group has been made, but this one began from another, predicted structure, and needn't have the same arrangement of atoms.", "The gap in r²SCAN+rVV10 is typically 20 to 30% too narrow, by our tests."], "caution": "Some of these results are doubtful; see the notes after them.", "structure": {"cell": {"a": 4.139, "c": 20.245}, "sites": [["Cd", "2a", 0, 0, 0], ["Cd", "2b", "1/3", "2/3", 0.1665], ["Cd", "2b", "1/3", "2/3", 0.8332], ["S", "2a", 0, 0, 0.1252], ["S", "2b", "1/3", "2/3", 0.2917], ["S", "2b", "1/3", "2/3", 0.9584]], "relaxed_in": "r²SCAN+rVV10", "starting_structure": "a calculated one from the Alexandria database", "slab": {"atoms": 60, "thickness_A": 17.9, "surface_cell": {"a": 4.14, "b": 20.24, "gamma": 90.0}}}, "values": {"surface_energy_J_per_m2": 0.85, "ionisation_energy_eV": 6.58, "electron_affinity_eV": 5.04, "ionisation_energy_hse06_eV": 6.98, "electron_affinity_hse06_eV": 4.82, "work_function_eV": 4.75, "gap_at_face_eV": 0.0, "tensile_surface_stress_averaged_over_directions_N_per_m": 0.0, "outer_atoms_move_out_from_slab_middle_A": {"Cd": {"least": -0.97, "greatest": -0.38}, "S": 0.25}}, "measured": ["Measured on CdS (wurtzite, P63mc): electron affinity 4.73 eV.", "Measured on CdS (phase not stated): ionisation energy 7.26 eV (photothreshold).", "Measured on CdS (wurtzite, P63mc): work function 4.4 eV (n-type)."], "ground_state": {"method": "r²SCAN+rVV10", "program": "dft", "energy_above_hull_meV_per_atom": 0, "magnetic_order": "none"}, "notes_on_the_results": {"notes": ["Relaxing moves Cd atoms by up to 1.3 Å, so the values are of a face that has rearranged, and may no longer end as it was cut.", "The face has states of its own at the Fermi level. Moments or a larger reconstruction could open a gap and lower the energy.", "In the slab's middle the Fermi level lies 0.3 eV above the crystal's gap. In a thick crystal, charge would pass between the face and the inside and bend the bands, so the ionisation energy and the affinity may be too high by about as much.", "HSE06 was run on a mesh that is coarse for a slab with no gap, so its band edges are less sure.", "Another cut of this face gives 0.78 J/m²."]}, "run_times": {"this_property": ["The learned potential PET-OMat, first guess at the structure, which DFT may not use (12 atoms): 9 s on 4 vCPUs (AMD EPYC).", "The learned potential PET-OMat, screening and relaxations of candidate slabs, 3 runs (at most 128 atoms): from 89 s (1 face) to 5.2 min (13 faces) on 16 vCPUs (AMD EPYC), summing to 10 min.", "r²SCAN+rVV10 relaxation in a fixed cell, 11 runs (cell with vacuum): from 29 s (36 atoms, 4 k-points, 5 steps) to 2.4 min (144 atoms, 2 k-points, 5 steps) on 16 vCPUs (AMD EPYC), summing to 14 min.", "r²SCAN+rVV10 single point, 15 runs: from 19 s (12 atoms, 150 k-points) to 3.0 min (144 atoms, 6 k-points, cell with vacuum) on 16 vCPUs (AMD EPYC), summing to 15 min.", "r²SCAN+rVV10 single point, 5 runs: from 13 s (12 atoms, 36 k-points) to 62 s (36 atoms, 4 k-points, cell with vacuum) on 4 vCPUs (AMD EPYC), summing to 3.1 min.", "r²SCAN+rVV10 single point with band energies, 5 runs (cell with vacuum): from 2.2 min (60 atoms, 14 k-points, bands at 15 k-points) to 7.3 min (144 atoms, 6 k-points, bands at 9 k-points) on 16 vCPUs (AMD EPYC), summing to 21 min.", "r²SCAN+rVV10 single point with band energies, 2 runs (12 atoms, bands at 1 k-point): 11 s (25 k-points) and 17 s (72 k-points) on 4 vCPUs (AMD EPYC).", "HSE06 single point (12 atoms, 72 k-points): 38 s on 16 vCPUs (AMD EPYC).", "HSE06 single point, 5 runs (cell with vacuum): from 1.9 min (36 atoms, 4 k-points) to 7.1 min (96 atoms, 2 k-points) on 16 vCPUs, summing to 21 min.", "Together these used 22 vCPU-hours.", "These runs were for 5 cuts of its faces together."]}}